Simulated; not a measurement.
{"formula": "TaCoB2", "space_group": "Pnma", "property": "plasma frequency and Fermi velocity", "method": {"name": "r²SCAN", "program": "The DFT code and BoltzTraP2 26.3.1", "known_error": "In our tests on 28 metals, its plasma frequencies missed the measured ones by 13% in the median and were mostly too high, most of all in the magnets Fe and FeSn, at 1.7 and 2.6 times the measured."}, "notes": ["BoltzTraP2 interpolated the bands from 1584 irreducible k-points. The sums over the Fermi surface are at 300 K, without spin–orbit coupling. The plasma frequency is Drude's, unscreened. All electrons are taken to have one mean free path λ, which isn't calculated. Correlations that make electrons heavier are left out.", "The remaining notes are on the crystal's structure and ground state.", "r²SCAN puts the magnetic metals Cr, Fe and Co too low in energy beside many of their compounds, so one that has been made can seem unstable, most of all where that element is among its competing phases."], "structure": {"cell": {"a": 5.902, "b": 3.141, "c": 8.107}, "sites": [["Ta", "4c", 0.1373, 0.25, 0.1325], ["Co", "4c", 0.4919, 0.25, 0.8863], ["B", "4c", 0.1642, 0.25, 0.8292], ["B", "4c", 0.232, 0.25, 0.4247]], "relaxed_in": "r²SCAN", "starting_structure": "a calculated one from the Materials Project"}, "values": {"plasma_frequency_eV": 1.98, "rms_fermi_velocity_1e5_m_per_s": 2.23, "resistivity_times_mean_free_path_1e-16_ohm_m2": 29.9, "lowest_plasma_frequency_eV": 1.83, "highest_plasma_frequency_eV": 2.07, "resistivity_times_mean_free_path_along_best_axis_1e-16_ohm_m2": 27.2, "resistivity_times_mean_free_path_along_worst_axis_1e-16_ohm_m2": 35.2}, "ground_state": {"method": "r²SCAN", "program": "dft", "energy_above_hull_meV_per_atom": 18, "magnetic_order": "none"}, "notes_on_the_results": {"notes": ["The plasma frequency is 2.07 eV along c, 2.03 along b and 1.83 along a, with a root mean square of 1.98.", "The resistivity times λ is 27.2 × 10⁻¹⁶ Ω m² along c, 28.4 along b and 35.2 along a, with a harmonic mean of 29.9.", "The remaining notes are on the crystal's structure and ground state.", "The crystal lies 18 meV per atom above another structure of this formula, one from our own calculations in space group Pnma too but with its atoms arranged differently."]}, "run_times": {"this_property": ["r²SCAN single point with band energies, 8 runs (16 atoms, 300 k-points): from 10 s (bands at 320 k-points) to 43 s (bands at 792 k-points) on 16 vCPUs, summing to 2.8 min.", "BoltzTraP2, band interpolation and Boltzmann transport, 4 runs (16 atoms, 8 bands): from 3 s (102 irreducible k-points) to 16 s (1,584 irreducible k-points) on 4 vCPUs (AMD EPYC), summing to 27 s.", "Together these used 46 vCPU-minutes."]}}